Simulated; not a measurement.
{"formula": "Li3BO3", "space_group": "P2_1/c", "property": "point defect", "of": {"defect": "Mg on Li's site", "site": ["Li", "4e", 0.4076, 0.5729, 0.8671]}, "method": {"name": "r²SCAN supercell at one k-point, searched from several starting structures in PBEsol, corrected for its size, and set against HSE06's band edges", "program": "VASP 6.6.1, with our DFT code for the band edges and the permittivity, and pydefect 0.10.1 for the correction"}, "notes": ["This Mg has its usual valence at a charge of +1, so at −1 the last electrons may be trapped on the host's atoms beside it, or lie in its own 3s shell. Only the nearest neighbours are listed, so longer bonds may be left out. HSE06 often makes so wide a gap too narrow, by a few tenths of an eV or, in the widest, by over 2 eV, so levels may lie further from one edge or both than is given, and one just inside the true gap may be missed. The edges' error also passes into the formation energies of charged states, and of those with a shallow or localised carrier.", "The remaining notes are on the crystal's structure and ground state.", "The gap in r²SCAN is typically 20 to 30% too narrow, by our tests."], "caution": "Some of these results are doubtful; see the notes after them.", "values": {"host_band_gap_eV": 7.27, "stable_charges": [1], "further_charges_may_be_stable": true, "transition_levels": [], "formation_energy_with_fermi_level_at_valence_band_top_eV": {"+1": -3.31}, "formation_energy_with_fermi_level_in_mid_gap_eV": 0.32, "growth_for_these_energies": {"favours_the_defect": "most", "chemical_potentials_from_elements_at_0_K_eV": {"Mg": -1.18, "Li": -0.85}, "in_equilibrium_with": ["solid LiB₃ from the Materials Project", "solid B₆O from the Materials Project", "solid MgO from the Materials Project"]}}, "structure": {"cell": {"a": 3.24, "b": 9.143, "c": 8.272, "beta": 101}, "sites": [["Li", "4e", 0.0087, 0.2324, 0.4826], ["Li", "4e", 0.2239, 0.0231, 0.8879], ["Li", "4e", 0.4076, 0.5729, 0.8671], ["B", "4e", 0.302, 0.1861, 0.2458], ["O", "4e", 0.1363, 0.1736, 0.7215], ["O", "4e", 0.2725, 0.0935, 0.1118], ["O", "4e", 0.4728, 0.1375, 0.4015]], "relaxed_in": "r²SCAN", "starting_structure": "a measured one from the Crystallography Open Database"}, "ground_state": {"method": "r²SCAN", "program": "our DFT code", "energy_above_hull_meV_per_atom": 0, "magnetic_order": "none"}, "notes_on_the_results": {"notes": ["Charges from +1 to −1 were calculated, in a supercell of 112 atoms whose images lie 9.5 Å apart. There, at one mean-value k-point, away from Γ, VASP relaxed 13 defect structures with PBEsol, and then, with r²SCAN, the best at each charge that the defect held. A relaxation stops, often at its first step in the second functional, once it is predicted to gain under 4 meV more in the first or 8 meV in the second, and that gain is counted. One that runs out of steps may have up to 50 meV left. The size correction (after Kumagai and Oba) uses a static permittivity of 5.3 to 8.5 by axis. Of three sites it is on the one that is lowest at a charge of +1, by 0.17 and 0.27 eV in PBEsol. Its other charges were started only there, and on another site its levels may differ.", "Aligned by the mean electrostatic potential, HSE06's valence-band top lies 0.88 eV below r²SCAN's, and its conduction-band bottom 0.26 eV above r²SCAN's, whose gap is 6.13 eV with the supercell's settings. Unless it is said below, a deep level stays put while those edges move, so its depth changes by that edge's shift.", "At a charge of +1, it has 5 O at 1.97 to 2.31 Å, where Li had 4 O at 1.95 to 2.00 Å. At a charge of −1, it has 4 O at 1.91 to 2.01 Å, where Li had 4 O at 1.95 to 2.00 Å.", "The following capture's numbers are only for information, and aren't settled, since the energy of one of its two charges isn't. At a charge of −1 the defect can capture a hole from the valence-band top, which frees 5.56 eV. The atoms then move, by 3.2 amu^½ Å in mass-weighted distance, and give 2.52 eV to phonons, so the emission peaks at 3.04 eV. Of that relaxation, 0.43 eV is the correction for the cell's size, mostly for the ions' polarisation beyond it. The motion and its forces are only those within the cell. By the forces that set off that motion, the phonons' mean energy is 88 meV, and so the Huang–Rhys factor is 29. That makes the band 1.11 eV wide at half its height in the cold, and 1.15 eV at 300 K. The two states' parabolas cross 0.92 eV up, which is the classical barrier to capture without light. Any error in HSE06's gap passes into these energies. This capture is at the level (0/−1), 5.56 eV above the valence-band top and 1.71 eV below the conduction-band bottom. That isn't among the levels above, since the state at a charge of 0 misses being stable by 0.28 eV where it comes nearest. In that state, with one unpaired electron and 34% of the atoms' spin on one B, it has 5 O at 1.97 to 2.38 Å, where Li had 5 O at 1.95 to 2.57 Å.", "At a charge of −1, but for the move of the conduction-band bottom to HSE06's, electrons are bound hardly more deeply than in the perfect crystal, if at all, and may lie on the host. So that charge isn't counted. Whether a charge more negative than +1 is stable isn't known, since that turns on an energy that this method can't give.", "These numbers aren't settled, and are only for information. With the Fermi level at the valence-band top, the formation energy came out at 2.80 eV at a charge of 0 and 8.37 eV at −1. Counted from the valence-band top, the runs put the level (+1/−1) at 5.84 eV.", "O₂ is taken as no richer than at 1000 K and 1 bar, and all else is at 0 K. With the Fermi level less than 3.31 eV above the valence-band top its energy is below zero, so it would form until it had pushed the Fermi level back."], "on_the_method": {"known_error": "Twenty donors' levels were 0.15 eV from measured ones on average, but the seven deeper than 0.1 eV were 0.4 off and the worst 1.4; formation energies were 0.5 eV off for Schottky and Frenkel pairs, nearly all in halides, and a like calculation of neutral oxygen vacancies was 0.8 eV off."}}, "run_times": {"this_property": ["Our DFT code, r²SCAN single point (28 atoms, 48 k-points): 10 s on 4 vCPUs (AMD EPYC).", "Our DFT code, HSE06 single point (28 atoms, 20 k-points): 38 s on 16 vCPUs (AMD EPYC).", "Our DFT code, r²SCAN single point with band energies (28 atoms, 108 k-points, bands at 4 k-points): 7 s on 16 vCPUs (AMD EPYC).", "Our DFT code, r²SCAN DFPT Γ-point phonons, permittivity and Born charges with their ground state (28 atoms, 48 k-points, further k-points of its own for the field's response): 37 s on 16 vCPUs (AMD EPYC).", "pydefect, finite-size charge corrections, 13 runs: 2 to 3 s each on 4 vCPUs, summing to 28 s.", "Its runs, timed or not, include those on the perfect crystal, and any on an element, but not those behind its hull of competing phases."]}}